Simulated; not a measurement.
{"property": "core-level binding energies and their shifts (XPS)", "surface": "amorphous Si₂N₂O with 1.7 NH₂, 3.4 OH and 3.4 NH per nm²", "species": "O3 (ozone), after a reaction on the surface. It is split into O2 (bonded to the surface's Si) and H2NO (with NH2 from the slab, with no bond to the surface). Within the adsorbate 1 O–O bond opened. Within the slab 1 Si–N bond opened.", "structure_from": "r²SCAN+rVV10 in our DFT code relaxed it, after a search with a learned potential. That search was for the whole adsorbate and met this product on the way, so other products may lie lower, and the barrier to it wasn't calculated. In that functional it lies at -1.77 eV from the clean slab and the free adsorbate.", "series": ["Core levels of the products of the adsorption of oxidants on amorphous Si₂N₂O with 1.7 NH₂, 3.4 OH and 3.4 NH per nm², changing the oxidant"], "slab": "The slab was cut from a glass that learned NEP potentials quenched from the melt, and that r²SCAN+rVV10 relaxed to zero stress. Its lower part is held, and the cut bonds there are capped with H. The learned PET-MAD-S 1.6 annealed both the glass and the slab's top, and r²SCAN+rVV10 then chose among several forms. Here its cell has 38 N, 21 O, 35 Si and 24 H in all, on 1.18 nm², which makes 0.85 of the added species per nm². This is one patch of 1.2 nm² of one glass, whose sites differ from each other and from other patches'. Its top has tetrahedra that share an edge, which may be unusually reactive. The clean face is metastable, as a rearranged form of a slab of 115 atoms lies about 2.6 eV lower in r²SCAN+rVV10.", "definition": "A binding energy is the energy that takes one electron out of that atom's core shell, with the other electrons relaxed and the nuclei held, as in the main line of an X-ray photoelectron spectrum (XPS). It counts from the clean face's vacuum level, with the substrate's own lines held where they are on the clean face, as spectra are aligned in practice. A measured spectrum counts from the sample's Fermi level, and so lies several eV lower, so it's the distances between the lines here, the substrate's included, that compare with one. A shift is this line less the other, so that a positive one is a higher binding energy. Its initial-state part is the change in the depth of the shell's Kohn–Sham level without a hole, and its final-state part is the rest, which is negative where the hole is better screened. Satellites, multiplets and vibrations are left out.", "method": "Plane-wave PAW DFT in VASP 6.6.1, in r²SCAN, HSE06 and PBEsol, all on that one structure, with a cutoff of 450 eV, real-space projectors, Gaussian smearing of 0.05 eV, the Γ point, and the Coulomb kernel cut off across the vacuum. The PAW files are N_GW, O, Si_GW and H. Each energy is the difference of two self-consistent total energies, with and without the hole (ΔSCF). The hole is spherical and has no spin, and the rest of the core is frozen. The runs have no spin. The electron leaves the slab. Our own classical correction turns the thin slab, with a hole in every cell, into a thick solid with one hole. It treats the hole as a charge in a layered dielectric (after Komsa and Pasquarello, Phys. Rev. Lett. 110, 095505, 2013), whose permittivity is the slab's own answer to a field in r²SCAN. With a hole the bands' fillings are held, with few or no empty bands, so VASP's warnings of too few bands and of their order are expected. The energy is minimised until a step gains under 3 meV, or for at most 16 steps (twice, if those still gain over 30), in PBEsol from the ground state's orbitals, and then in each other functional from the last one's. That aims at the state which grows out of the ground state, though where the hole pulls an empty level down, electrons can drift into it. Charges are Bader's, from critic2, and count the hole's own. They're only a rough guide to a shift, since a hole makes its atom's basin swell, and the border between two atoms of one element moves easily. So a species' gain of Bader electrons overstates what the hole draws from the slab, most of all where its atom is bonded to the surface. A bond here is a distance within about 0.4 Å of the sum of two covalent radii.", "scale": "The calculation gives only differences, so each functional is made to match one measured line of each element, which no shift depends on: O 1s at 539.9 eV in H2O gas (as given by Ozaki et al., 2016); Si 2p3/2 at 107.1 eV in SiH4 gas (our estimate from the 107.3 eV that Ozaki et al., 2016 give for Si 2p, which we take for the doublet's centre); N 1s at 405.52 eV in NH3 gas (as given by Jana and Herbert, 2023).", "known_errors": "Our lab check was on OH, water and small molecules on oxides, half of them on TiO₂. r²SCAN missed 14 measured shifts between two lines of one element in one sample by 0.30 eV on average, or 11% of their mean size (HSE06 by 0.31 eV and PBEsol by 0.29 eV), and by 1.1 at most, and had the right sign in 14 of the 14 of 0.2 eV or more. It missed 4 distances between lines of unlike elements by 0.34 eV on average, or 0.16% (HSE06 by 0.26 eV and PBEsol by 0.53 eV), and by 0.5 at most. That met our own marks. It had no case like this one, with such a species on this sort of substrate, so these values' errors may be larger. On the molecules by which we chose the PAW files, r²SCAN's shifts differed on average from those of all-electron PySCF, whose whole core relaxes, by 0.03 eV for O (2%; 8 molecules; 0.05 eV in the final-state part alone), 0.18 eV for Si (7%; 6 molecules; 0.11 eV in the final-state part alone) and 0.04 eV for N (1%; 8 molecules; 0.02 eV in the final-state part alone). In tests on a few insulators and semiconductors, a line moved by 0.03 eV on average and 0.16 at most with the holes twice as far apart, at the same coverage (21 holes, in PBEsol); by 0.03 eV on average and 0.10 at most with a thicker slab (9 holes, in PBEsol); by 0.01 eV on average and 0.08 at most with a finer k-mesh (15 holes, in PBEsol); by 0.03 eV on average and 0.13 at most with a cutoff of 600 eV and exact projectors (9 holes, in r²SCAN). Between our thin slabs of one compound, the distance of the substrate's own lines from each other varies by up to about 0.4 eV (0.7 in SrTiO₃). No shift of a surface species from a free molecule was checked against measurements, and such a one also has the error of the face's vacuum level. The lines are for this coverage, and include the field of the species in the other cells. In three PBEsol tests outside metals, a quarter of the coverage moved a line by 0.14 to 0.37 eV, or 14 to 27% of the species' change to the vacuum level. A line also depends on its structure: bonds 0.02 Å shorter moved one molecule's Hf 4f by 0.22 eV.", "substrate": {"about": "Its own lines are of a hole on one atom near the clean slab's middle, which is only 5 Å under its outermost atoms, moved by their initial-state shifts to the mean of that element's atoms there.", "binding_energy_eV": {"Si 2p3/2": {"r²SCAN": 106.66, "HSE06": 106.7, "PBEsol": 106.46}, "N 1s": {"r²SCAN": 402.2, "HSE06": 402.26, "PBEsol": 402.29}, "O 1s": {"r²SCAN": 536.35, "HSE06": 536.32, "PBEsol": 536.35}}, "standard_deviation_of_those_atoms'_levels_in_r²SCAN_eV": {"Si": 0.25, "N": 0.28, "O": 0.31}, "electronic_permittivity_in_the_slab's_middle_in_r²SCAN": 3.3, "change_of_the_vacuum_level_from_the_clean_face's_in_r²SCAN_eV": 0.34}, "lines": [{"line": "O 1s", "atom": "O1", "which_is": "O in O2, bonded to O, and to Si of the surface", "atoms_like_it_with_itself": 1, "bond_lengths_ang": {"O": [1.4], "surface Si": [1.68]}, "height_over_the_clean_face's_outermost_heavy_atom_ang": -0.1, "binding_energy_eV": {"r²SCAN": 538.03, "HSE06": 537.94, "PBEsol": 538.17}, "shifts": [{"from": "the substrate's own line", "eV": {"r²SCAN": 1.68, "HSE06": 1.63, "PBEsol": 1.82}, "initial-state_part_in_r²SCAN_eV": 1.71, "final-state_part_in_r²SCAN_eV": -0.03}, {"from": "free O3's O bonded to O", "eV": {"r²SCAN": -3.72, "HSE06": -3.81, "PBEsol": -3.6}, "initial-state_part_in_r²SCAN_eV": -1.7, "final-state_part_in_r²SCAN_eV": -2.02}], "in_r²SCAN": {"bader_charge_without_and_with_the_hole_e": [-0.8, -0.46], "species'_gain_of_bader_electrons_with_the_hole": 0.35, "correction_for_the_hole's_images_already_included_eV": 2.79}}, {"line": "O 1s", "atom": "O2", "which_is": "O, bonded to N of the surface", "atoms_like_it_with_itself": 1, "bond_lengths_ang": {"surface N": [1.25]}, "hydrogen_bonds": ["accepted from O, 1.92 Å from the H"], "height_over_the_clean_face's_outermost_heavy_atom_ang": 0.8, "rerun": "So r²SCAN and HSE06 were run again from r²SCAN's own ground state, which stops sooner, with less of that transfer, and those are the values here. Where a transfer is real, the first value may be the better one. PBEsol's correction for the images takes the new dipole too. At first r²SCAN gave 538.15 eV.", "doubt": "Its energy was slow to settle, probably as electrons drifted into a level that the hole pulls down. So every functional's value may include some or all of that transfer, and a measured line may be split, or lie higher. ", "binding_energy_eV": {"r²SCAN": 538.46, "HSE06": 538.64, "PBEsol": 538.39}, "shifts": [{"from": "the substrate's own line", "eV": {"r²SCAN": 2.11, "HSE06": 2.32, "PBEsol": 2.05}, "initial-state_part_in_r²SCAN_eV": 2.37, "final-state_part_in_r²SCAN_eV": -0.26}, {"from": "free O3's O bonded to O", "eV": {"r²SCAN": -3.29, "HSE06": -3.11, "PBEsol": -3.38}, "initial-state_part_in_r²SCAN_eV": -1.03, "final-state_part_in_r²SCAN_eV": -2.26}], "in_r²SCAN": {"bader_charge_without_and_with_the_hole_e": [-0.39, -0.29], "species'_gain_of_bader_electrons_with_the_hole": 0.56, "correction_for_the_hole's_images_already_included_eV": 2.79}}, {"line": "O 1s", "atom": "O3", "which_is": "O in O2, bonded to O", "atoms_like_it_with_itself": 1, "bond_lengths_ang": {"O": [1.4]}, "hydrogen_bonds": ["accepted from N, 2.17 Å from the H"], "height_over_the_clean_face's_outermost_heavy_atom_ang": 0.2, "rerun": "So r²SCAN and HSE06 were run again from r²SCAN's own ground state, which stops sooner, with less of that transfer, and those are the values here. Where a transfer is real, the first value may be the better one. PBEsol's correction for the images takes the new dipole too. At first r²SCAN gave 536.86 eV.", "doubt": "Its energy was slow to settle, probably as electrons drifted into a level that the hole pulls down. So every functional's value may include some or all of that transfer, and a measured line may be split, or lie higher. ", "binding_energy_eV": {"r²SCAN": 537.02, "HSE06": 536.91, "PBEsol": 537.15}, "shifts": [{"from": "the substrate's own line", "eV": {"r²SCAN": 0.67, "HSE06": 0.59, "PBEsol": 0.81}, "initial-state_part_in_r²SCAN_eV": 1.33, "final-state_part_in_r²SCAN_eV": -0.66}, {"from": "free O3's O bonded to O", "eV": {"r²SCAN": -4.73, "HSE06": -4.84, "PBEsol": -4.62}, "initial-state_part_in_r²SCAN_eV": -2.08, "final-state_part_in_r²SCAN_eV": -2.65}], "in_r²SCAN": {"bader_charge_without_and_with_the_hole_e": [-0.28, -0.16], "species'_gain_of_bader_electrons_with_the_hole": 0.43, "correction_for_the_hole's_images_already_included_eV": 2.84}}, {"line": "Si 2p3/2", "atom": "Si4", "which_is": "surface Si bonded to 2 O and N, and to O of the species", "atoms_like_it_with_itself": 1, "bond_lengths_ang": {"O": [1.62, 1.63], "N": [1.71], "species O": [1.68]}, "height_over_the_clean_face's_outermost_heavy_atom_ang": -1.7, "binding_energy_eV": {"r²SCAN": 107.32, "HSE06": 107.34, "PBEsol": 107.11}, "shifts": [{"from": "the substrate's own line", "eV": {"r²SCAN": 0.66, "HSE06": 0.64, "PBEsol": 0.65}, "initial-state_part_in_r²SCAN_eV": 0.4, "final-state_part_in_r²SCAN_eV": 0.26}], "in_r²SCAN": {"bader_charge_without_and_with_the_hole_e": [3.18, 3.34], "correction_for_the_hole's_images_already_included_eV": 2.58}}, {"line": "N 1s", "atom": "N5", "which_is": "surface N bonded to 2 H, and to O of the species", "atoms_like_it_with_itself": 1, "bond_lengths_ang": {"H": [1.02, 1.03], "species O": [1.25]}, "hydrogen_bonds": ["donated to O, 1.94 Å from the H"], "height_over_the_clean_face's_outermost_heavy_atom_ang": 0.7, "doubt": "Its energy was slow to settle, probably as electrons drifted into a level that the hole pulls down. So every functional's value may include some or all of that transfer, and a measured line may be split, or lie higher. ", "binding_energy_eV": {"r²SCAN": 406.51, "HSE06": 406.6, "PBEsol": 406.45}, "shifts": [{"from": "the substrate's own line", "eV": {"r²SCAN": 4.32, "HSE06": 4.33, "PBEsol": 4.16}, "initial-state_part_in_r²SCAN_eV": 3.86, "final-state_part_in_r²SCAN_eV": 0.46}], "in_r²SCAN": {"bader_charge_without_and_with_the_hole_e": [-0.33, -0.68], "correction_for_the_hole's_images_already_included_eV": 2.84}}], "agreement_of_the_functionals": {"shifts_whose_sign_they_agree_on": 8, "shifts_whose_sign_they_disagree_on": 0, "their_mean_span": "0.20 eV, or 7% of the shifts' mean size"}, "clean_face's_top_atoms'_binding_energies_in_r²SCAN_eV": ["O bonded to H and Si, 1.0 Å deep: 537.09", "O bonded to H and Si, 0.4 Å deep: 537.96", "N bonded to H and 2 Si, 1.9 Å deep: 402.54", "N bonded to H and 2 Si, 1.5 Å deep: 403.23", "Si bonded to O and 3 N, 3.4 Å deep: 106.54", "Si bonded to O and 3 N, 2.1 Å deep: 107.15", "N bonded to 2 H and Si, 0.0 Å deep: 403.89", "Si bonded to 4 N, 2.6 Å deep: 106.60", "Si bonded to 4 N, 3.4 Å deep: 106.84", "Si bonded to 3 O and N, 1.8 Å deep: 107.29", "N bonded to 3 Si, 2.8 Å deep: 402.23", "O bonded to 2 Si, 2.8 Å deep: 536.64"], "structure": {"about": "In Å, with z along the outward normal. The atoms with lines are numbered, and the rest of the species and the slab's nearest atoms follow.", "cell_ang": [[10.922, 0.0, 0.0], [0.068, 10.791, 0.0], [0.0, 0.0, 23.0]], "atoms": ["O1 0.00 0.00 0.00", "O2 1.88 -1.47 0.89", "O3 1.36 0.22 0.23", "Si4 -0.09 0.10 -1.67", "N5 0.93 -2.26 0.71", "H 0.17 -2.26 1.38", "H 0.90 -2.84 -0.13", "O 0.65 1.47 -2.14", "O 0.51 -1.26 -2.32", "N -1.75 0.14 -2.10", "H 3.49 -1.34 -0.14", "H 1.89 2.33 0.25", "O 4.45 -1.29 -0.30", "O 1.14 -4.56 -1.01", "Si -0.19 -2.10 -3.56", "N 2.14 3.03 -0.44", "H -2.76 1.14 -0.46", "Si -2.43 1.09 -3.39", "Si -2.87 -1.15 -2.58", "Si 1.61 2.78 -2.03", "H 1.54 -5.30 -0.53", "N -1.87 -2.38 -3.25", "O -1.50 1.08 -4.69", "H 3.11 3.30 -0.32"]}, "run_times": ["the ground state of a slab in VASP, in PBEsol and then r²SCAN and then HSE06, with its answer to a field (118 atoms): 809 s on 16 vCPUs (AMD EPYC).", "a core hole of a slab in VASP, in PBEsol and then r²SCAN and then HSE06, 5 runs (118 atoms): 409 to 1,053 s each on 16 vCPUs (AMD EPYC, Intel Xeon).", "a core hole of a slab in VASP, in r²SCAN and then HSE06, 2 runs (118 atoms): 609 to 629 s each on 16 vCPUs (AMD EPYC)."]}